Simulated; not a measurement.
{"formula": "Sc2Ru3Sn5", "space_group": "I-43m", "property": "relaxed structure and formation energy", "method": {"name": "r²SCAN", "program": "dft", "known_error": "On alloys and other crystals with few anions or none in our tests, it missed measured formation enthalpies by 0.05 eV per atom and volumes by 1.5% on average. Its competing phases and elements may have used any of our builds. Put on one zero, their energies agreed within 0.13 meV per atom in nine of ten, but about one magnetic run in fifty ended in another state."}, "notes": ["A learned potential took the relaxation's first steps, and DFT finished it. No distortion of lower symmetry was looked for, except any that an order of spins or orbitals brings, so the crystal may be unstable against one.", "The values with spin–orbit coupling rest on a further run, with no atom moved. All the others leave it out.", "The hull is built from a list of measured and predicted phases of these elements, in the same method. Most of those were relaxed by a learned potential and then loosely by DFT, which in a few left the potential's cell as it was.", "In our tests the cohesive energies of 22 transition metals missed by 0.4 eV per atom on average, and a compound carries its elements' errors in proportion.", "The states at the Fermi level are averaged over about 0.1 eV.", "A label such as Sn1 counts that element's sites, in the structure's order.", "The formation energy is relative to hcp Sc (ferromagnetic in r²SCAN, unlike the real metal; the moments lower that metal by about 40 meV per Sc atom), hcp Ru and grey Sn.", "Our list of phases has no other structure of this formula, so none was compared.", "r²SCAN puts grey tin, the reference for Sn, about 0.1 eV per atom too far below white tin, the metal (against the real difference in Mehl et al., arXiv:2010.07168). So a metal's formation energy can be about 0.1 eV too high for each Sn atom, as our fit to measured intermetallics also finds, with a wide scatter. That changes its energy above the hull only where elemental Sn is a competing phase."], "values": {"formation_energy_eV_per_atom": -0.413, "energy_above_hull_meV_per_atom": 36, "cohesive_energy_eV_per_atom": 4.74, "band_gap_eV": 0.0, "states_at_fermi_level_per_eV_per_atom": 0.47, "unenhanced_sommerfeld_coefficient_mJ_per_K2_per_mol_of_atoms": 1.1, "density_g_per_cm3": 8.09, "volume_Å3_per_atom": 20.26, "magnetic_order": "none", "formation_energy_with_spin_orbit_eV_per_atom": -0.412, "band_gap_with_spin_orbit_eV": 0.0, "states_at_fermi_level_with_spin_orbit_per_eV_per_atom": 0.46, "dimensions_of_bonding": 3, "is_polar": false, "nearest_neighbours_Å": {"Ru–Sn": 2.63, "Sc–Ru": 2.88}, "neighbours": {"Sc": "3 Ru at 2.88 Å and 10 Sn (1 at 3.00, 3 at 3.04 and 6 at 3.45 Å)", "Ru": "6 Sn (2 at 2.63 and 4 at 2.74 Å), 2 Sc at 2.88 Å and 1 Ru at 2.89 Å", "Sn1": "3 Ru at 2.63 Å, 4 Sc (1 at 3.00 and 3 at 3.04 Å) and 3 Sn at 3.33 Å", "Sn2": "4 Ru at 2.74 Å, 4 Sn at 3.30 Å and 4 Sc at 3.45 Å"}, "lowest_mixture_of_other_formulas": [{"formula": "ScRuSn", "space_group": "I4/mmm", "share_of_atoms": 0.54, "formation_energy_eV_per_atom": -0.657, "structure_is_from": "OQMD"}, {"formula": "Ru3Sn7", "space_group": "Im-3m", "share_of_atoms": 0.4, "formation_energy_eV_per_atom": -0.166, "structure_is_from": "the Materials Project"}, {"formula": "ScSn2", "space_group": "I4_1/amd", "share_of_atoms": 0.06, "formation_energy_eV_per_atom": -0.473, "structure_is_from": "the Materials Project"}], "energy_above_that_mixture_meV_per_atom": 36}, "structure": {"cell": {"a": 9.323}, "sites": [["Sc", "8c", 0.1877, 0.1877, 0.1877], ["Ru", "12e", 0.3448, 0, 0], ["Sn", "8c", 0.3738, 0.3738, 0.3738], ["Sn", "12d", 0.25, 0.5, 0]], "relaxed_in": "r²SCAN", "before_relaxation": {"source": "a guess, made by putting other elements into another crystal's structure, and relaxing or resizing it with learned potentials", "space_group": "I-43m", "cell": {"a": 9.321}, "sites": [["Sc", "8c", 0.1891, 0.1891, 0.1891], ["Ru", "12e", 0.3473, 0, 0], ["Sn", "8c", 0.3761, 0.3761, 0.3761], ["Sn", "12d", 0.25, 0.5, 0]]}}, "notes_on_the_results": {"notes": ["The relaxed crystal is itself among the listed phases, one built by analogy with a form of Sm₂Ru₃Sn₅.", "No lower state came from starting with parallel or opposed spins."]}, "run_times": {"relaxation_and_ground_state": ["The learned potential PET-MAD, first guess at the structure, which DFT may not use (20 atoms): 12 s on 4 vCPUs (AMD EPYC).", "r²SCAN single point, 7 runs (20 atoms): from 21 s (5×5×5 k-mesh, light settings) to 46 s (5×5×5 k-mesh, spin-polarised, light settings) on 4 vCPUs (Intel Xeon), summing to 4.0 min.", "r²SCAN single point, 5 runs (spin-polarised, light settings): from 15 s (20 atoms, 5×5×5 k-mesh) to 29 s (40 atoms, 54 k-points) on 16 vCPUs (AMD EPYC), summing to 1.9 min.", "r²SCAN relaxation (20 atoms, 5×5×5 k-mesh, 5 steps): 28 s on 16 vCPUs (Intel Xeon).", "r²SCAN single point with band energies (20 atoms, 5×5×5 k-mesh, bands at 29 k-points): 12 s on 16 vCPUs (AMD EPYC).", "r²SCAN single point with density of states (20 atoms, 4×4×4 k-mesh, 8×8×8 k-mesh for the density of states): 8 s on 16 vCPUs (AMD EPYC).", "r²SCAN+SOC single point with density of states (20 atoms, 4×4×4 k-mesh, 8×8×8 k-mesh for the density of states): 27 s on 16 vCPUs (AMD EPYC).", "Together these used 67 vCPU-minutes."]}}